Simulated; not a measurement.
{"material": "amorphous SiO₂/largely crystalline HfO₂ with an oxide layer of 75% Tb and 25% Pr", "family": "dipole layers between amorphous silica and largely crystalline hafnia", "design": {"dopant": "Pr", "codopant": "Tb", "share": 75}, "added_cations_1e14_per_cm2": {"Pr": 1.81, "Tb": 5.44}, "method": "Learned potentials made this structure. NEP89 quenched the two films, and PET-MAD relaxed them, and then, with every mass set to 25 u, melted the middle of the stack at 5000 K, held it at 3200 K for 4.5 ps, cooled it to 1400 K in 9 ps and then to 100 K, and relaxed it. r²SCAN in our DFT code at 500 eV (PAW, Γ point, dipole correction) then relaxed it for up to 12 steps, towards 0.12 eV/Å. Atoms tagged 0 stayed where the potentials put them, and those tagged 2 moved as one body. The undoped stacks' and crystalline oxides' values were calculated beforehand in our DFT code, with the same PAW files. A threshold shift is the vacuum step of a blank, which is the same stack with a layer of HfO₂, less this stack's. The learned potential is poor for open 4f shells, so it melted La in place of Pr, and only the DFT relaxation tells the two apart. There Pr is trivalent, with its 4f electrons held in the core, so their levels are left out of the gap. The learned potential is poor for open 4f shells, so it melted Y in place of Tb, and only the DFT relaxation tells the two apart. There Tb is trivalent, with its 4f electrons held in the core, so their levels are left out of the gap.", "check_against_measurements": "This method missed its check: for six elements, differences between mean shifts were 0.32 V off, where 0.25 was allowed and predicting no change gives 0.44. That supports a large change's direction, and not its size. The other quantities are unchecked. No measured shift was compared for Pr. No measured shift was compared for Tb.", "limits": "There is no silicon channel, gate metal or fixed charge, and the layer was put at the interface by hand. The potentials have no explicit long-range electrostatics. PET-MAD's energies favour large dipoles more than r²SCAN's do, so it probably exaggerates differences between layers. The slab's free faces can set its gap. The melt's height is fixed by an assumed volume for each oxide, which the added thickness mostly repeats.", "note": "This is one small glass. Its step scatters from glass to glass by 0.6 to 1.2 V, depending on the layer, so only the mean of many is a prediction. A state's shares are as our DFT code divides it among the atoms, and another division would give other shares.", "caution": "Some of these results are doubtful; see the notes after them.", "zero_of_the_shifts": "The blank only adds HfO₂ to HfO₂, which should shift nothing, yet its vacuum step lies 0.26 ± 0.05 V from that of the stack with no layer, for an unknown cause. So the zero of these shifts is unsure by about that much, and those from the blank were mostly more negative than the measured ones.", "threshold_shift_of_all_cells_V": {"mean": -0.464, "standard_error": 0.074, "cells": 128, "mean_from_the_stack_with_no_layer": -0.199}, "r2SCAN": {"vacuum_step_hafnia_less_silica_eV": 0.043, "slab_gap_eV": 3.866, "highest_filled_state_shares": {"O": 0.95, "Si": 0.0, "Hf": 0.05, "Tb": 0.0, "Pr": 0.0}, "lowest_empty_state_shares": {"O": 0.54, "Si": 0.05, "Hf": 0.17, "Tb": 0.14, "Pr": 0.1}, "threshold_shift_V": -1.333, "largest_force_left_eV_per_angstrom": 0.112, "dopants": {"Pr": {"effective_coordination_number": 5.73, "oxygen_bond_angstrom": 2.472, "share_of_its_oxygens_on_Si": 0.25, "share_of_its_oxygens_on_Hf": 0.83}, "Tb": {"effective_coordination_number": 5.41, "oxygen_bond_angstrom": 2.302, "share_of_its_oxygens_on_Si": 0.25, "share_of_its_oxygens_on_Hf": 0.79}}, "Si_O_Si_bridges": 44, "oxygens_on_one_Si": 8, "O_O_bonds": 0}, "structure_from_the_learned_potentials": {"cell_angstrom": [10.5, 10.5, 29.0], "elements": "O Si O Si O O O Si Si Si Si O O O O O O O Si O O O O O O O O Si Si O O O Si Si Si Si O O O O O Si O Si Si O O Si O O O Si Si Si O O Si O O O O O O O O O O Si Si O O Si O O O Hf Hf O O O O Hf Hf O O Hf O O O Hf Hf O Hf O O O O O O Hf Hf Hf O Hf Hf O O O O O O O O O Hf Hf Hf O O O O Hf Hf O O O Hf O O Hf O Hf Hf O Hf O O O O Hf O O O O O Tb Tb Tb Pr O O O O Pr Tb Tb O Tb O O O O O O", "tags": "00011100100010000111001100100010110000110000111000011111110011111011111012211122112222122111112111222211121111111112222122222211112121212212222211111111111111111111", "positions_angstrom": [[5.39, 8.342, 5.777], [2.246, 3.444, 5.861], [2.34, 6.485, 7.845], [2.014, 8.81, 11.541], [9.141, 5.167, 10.665], [6.026, 7.709, 12.505], [1.194, 2.421, 5.144], [0.856, 8.887, 6.36], [7.766, 4.641, 10.009], [4.861, 2.137, 6.476], [2.404, 6.354, 6.216], [0.125, 1.775, 7.469], [9.438, 9.603, 10.557], [1.341, 10.381, 5.922], [5.27, 7.155, 8.093], [6.27, 3.005, 6.488], [5.158, 4.375, 8.336], [3.297, 3.86, 9.972], [1.326, 1.405, 11.321], [5.274, 5.745, 14.793], [3.773, 2.955, 5.569], [7.704, 4.504, 8.371], [9.046, 9.59, 13.298], [3.396, 4.805, 12.589], [3.962, 6.274, 5.847], [1.108, 8.76, 7.957], [2.315, 8.148, 10.1], [6.443, 4.4, 7.34], [5.823, 9.786, 6.391], [7.312, 9.922, 5.802], [7.298, 0.546, 9.987], [1.628, 7.661, 5.621], [7.191, 6.626, 12.002], [6.82, 1.795, 10.889], [0.986, 2.712, 8.449], [5.941, 8.342, 8.948], [6.418, 5.698, 6.348], [5.719, 9.681, 8.02], [2.05, 10.433, 11.509], [0.596, 8.334, 12.163], [4.353, 1.982, 8.027], [0.433, 1.247, 5.965], [5.031, 0.62, 5.917], [8.786, 10.09, 6.355], [9.521, 8.788, 11.99], [5.057, 8.573, 10.303], [3.314, 8.213, 12.383], [1.553, 7.498, 8.859], [9.752, 8.802, 6.092], [9.444, 0.815, 5.503], [1.853, 4.984, 5.526], [2.621, 4.051, 11.447], [0.132, 5.14, 10.106], [6.413, 4.696, 14.214], [0.004, 1.641, 12.155], [2.497, 2.454, 11.966], [4.834, 8.688, 11.9], [5.291, 2.312, 10.442], [0.121, 3.906, 9.096], [8.699, 10.322, 7.97], [7.508, 8.405, 9.332], [6.754, 5.789, 10.646], [5.531, 8.986, 15.314], [0.354, 6.597, 9.457], [1.398, 1.77, 9.723], [2.088, 3.343, 7.46], [1.193, 4.793, 11.267], [8.273, 9.868, 9.45], [4.516, 3.121, 9.195], [7.66, 3.152, 10.629], [5.037, 10.134, 12.576], [5.295, 6.881, 6.491], [9.1, 8.229, 19.427], [8.081, 0.485, 23.852], [7.752, 9.235, 22.039], [5.537, 7.245, 16.207], [8.276, 0.733, 16.992], [7.512, 2.55, 17.854], [0.021, 0.49, 23.801], [5.224, 9.241, 21.843], [3.56, 7.236, 16.615], [6.082, 2.119, 19.222], [1.39, 3.985, 22.328], [2.83, 3.984, 23.854], [5.271, 7.489, 23.801], [9.226, 5.735, 23.428], [4.378, 2.203, 18.301], [8.081, 3.985, 23.856], [2.503, 2.235, 22.04], [0.497, 2.086, 19.396], [1.422, 1.988, 15.769], [3.946, 6.054, 19.267], [7.72, 4.516, 17.208], [7.348, 0.985, 15.208], [2.831, 0.484, 23.854], [6.315, 0.151, 17.891], [6.412, 3.898, 20.186], [1.357, 0.516, 20.179], [7.753, 2.236, 22.041], [3.975, 5.734, 23.429], [3.976, 9.233, 23.428], [6.64, 3.986, 22.329], [6.443, 7.563, 20.311], [5.723, 9.27, 19.533], [0.184, 9.345, 19.636], [2.503, 9.235, 22.039], [5.67, 4.862, 17.725], [0.955, 3.911, 20.107], [10.001, 6.871, 17.032], [8.765, 9.287, 16.596], [6.214, 7.953, 17.961], [5.672, 3.498, 13.497], [1.807, 10.457, 15.79], [9.642, 0.685, 18.748], [2.685, 7.476, 18.517], [1.389, 0.485, 22.328], [9.226, 2.235, 23.429], [0.021, 3.99, 23.798], [10.475, 2.242, 21.844], [1.129, 6.755, 15.003], [8.081, 7.485, 23.853], [1.39, 7.485, 22.326], [9.226, 9.235, 23.428], [2.83, 7.483, 23.852], [10.474, 9.244, 21.842], [10.474, 5.744, 21.843], [5.907, 5.757, 19.622], [1.196, 8.866, 17.945], [2.538, 4.438, 15.918], [0.581, 5.22, 16.277], [2.503, 5.733, 22.039], [8.294, 7.641, 17.699], [6.64, 7.485, 22.328], [1.271, 7.55, 20.129], [6.64, 0.484, 22.327], [7.429, 6.432, 16.248], [7.753, 5.734, 22.042], [0.022, 7.49, 23.799], [3.892, 9.173, 18.834], [3.976, 2.234, 23.43], [5.225, 2.241, 21.845], [5.27, 3.989, 23.801], [5.271, 0.486, 23.8], [5.224, 5.744, 21.844], [3.438, 1.782, 15.031], [10.323, 5.727, 19.497], [6.937, 9.918, 13.844], [3.406, 4.213, 17.899], [4.124, 0.153, 16.702], [1.613, 5.704, 18.035], [7.512, 4.015, 15.227], [7.963, 5.808, 18.84], [6.936, 1.379, 12.44], [8.979, 2.346, 13.879], [0.405, 8.774, 15.889], [4.445, 1.889, 13.114], [8.541, 7.495, 11.866], [3.053, 5.917, 14.394], [7.362, 5.554, 13.183], [9.921, 1.282, 15.844], [9.726, 4.288, 17.583], [1.61, 2.382, 17.713], [6.493, 0.484, 20.28], [0.296, 3.569, 14.958]]}, "structure_after_r2SCAN": {"cell_angstrom": [10.5, 10.5, 29.0], "elements": "O Si O Si O O O Si Si Si Si O O O O O O O Si O O O O O O O O Si Si O O O Si Si Si Si O O O O O Si O Si Si O O Si O O O Si Si Si O O Si O O O O O O O O O O Si Si O O Si O O O Hf Hf O O O O Hf Hf O O Hf O O O Hf Hf O Hf O O O O O O Hf Hf Hf O Hf Hf O O O O O O O O O Hf Hf Hf O O O O Hf Hf O O O Hf O O Hf O Hf Hf O Hf O O O O Hf O O O O O Tb Tb Tb Pr O O O O Pr Tb Tb O Tb O O O O O O", "tags": "00011100100010000111001100100010110000110000111000011111110011111011111012211122112222122111112111222211121111111112222122222211112121212212222211111111111111111111", "positions_angstrom": [[5.39, 8.342, 5.777], [2.246, 3.444, 5.861], [2.34, 6.485, 7.845], [2.096, 8.784, 11.493], [9.182, 5.159, 10.681], [6.107, 7.738, 12.448], [1.194, 2.421, 5.144], [0.856, 8.887, 6.36], [7.809, 4.648, 10.004], [4.861, 2.137, 6.476], [2.404, 6.354, 6.216], [0.125, 1.775, 7.469], [9.47, 9.662, 10.534], [1.341, 10.381, 5.922], [5.27, 7.155, 8.093], [6.27, 3.005, 6.488], [5.158, 4.375, 8.336], [3.282, 3.812, 9.927], [1.341, 1.35, 11.264], [5.437, 5.726, 14.596], [3.773, 2.955, 5.569], [7.704, 4.504, 8.371], [9.238, 9.527, 13.32], [3.578, 4.562, 12.545], [3.962, 6.274, 5.847], [1.108, 8.76, 7.957], [2.394, 8.102, 10.062], [6.443, 4.4, 7.34], [5.823, 9.786, 6.391], [7.312, 9.922, 5.802], [7.282, 0.546, 9.903], [1.628, 7.661, 5.621], [7.284, 6.687, 11.924], [6.884, 1.797, 10.83], [0.986, 2.712, 8.449], [5.941, 8.342, 8.948], [6.418, 5.698, 6.348], [5.719, 9.681, 8.02], [2.085, 10.393, 11.418], [0.671, 8.291, 12.062], [4.353, 1.982, 8.027], [0.433, 1.247, 5.965], [5.031, 0.62, 5.917], [8.786, 10.09, 6.355], [9.62, 8.805, 11.941], [5.068, 8.582, 10.286], [3.391, 8.216, 12.356], [1.553, 7.498, 8.859], [9.752, 8.802, 6.092], [9.444, 0.815, 5.503], [1.853, 4.984, 5.526], [2.651, 3.97, 11.422], [0.171, 5.138, 10.12], [6.632, 4.752, 14.062], [0.0, 1.584, 12.053], [2.487, 2.389, 11.92], [4.906, 8.734, 11.887], [5.345, 2.335, 10.421], [0.121, 3.906, 9.096], [8.699, 10.322, 7.97], [7.516, 8.405, 9.31], [6.802, 5.813, 10.603], [5.636, 9.096, 15.167], [0.36, 6.597, 9.459], [1.424, 1.741, 9.673], [2.088, 3.343, 7.46], [1.275, 4.815, 11.258], [8.281, 9.865, 9.443], [4.535, 3.114, 9.188], [7.738, 3.138, 10.559], [5.112, 10.188, 12.504], [5.295, 6.881, 6.491], [9.516, 8.215, 19.102], [8.524, 0.668, 23.478], [8.195, 9.418, 21.665], [5.702, 7.303, 15.946], [8.421, 0.858, 16.829], [7.677, 2.631, 17.714], [0.464, 0.673, 23.427], [5.667, 9.424, 21.468], [3.726, 7.217, 16.257], [6.236, 2.33, 19.121], [1.833, 4.168, 21.954], [3.273, 4.167, 23.48], [5.714, 7.672, 23.427], [9.669, 5.918, 23.054], [4.547, 2.294, 18.168], [8.523, 4.168, 23.482], [2.946, 2.418, 21.666], [0.755, 2.233, 19.143], [1.548, 2.122, 15.488], [4.124, 6.229, 18.983], [7.875, 4.58, 17.06], [7.453, 1.116, 15.059], [3.274, 0.667, 23.48], [6.458, 0.159, 17.587], [6.73, 4.135, 19.865], [1.702, 0.679, 19.814], [8.196, 2.419, 21.666], [4.418, 5.917, 23.055], [4.419, 9.416, 23.053], [7.083, 4.169, 21.955], [6.836, 7.776, 19.956], [5.929, 9.428, 19.219], [0.475, 9.507, 19.264], [2.946, 9.418, 21.665], [5.838, 4.934, 17.491], [1.511, 4.058, 19.697], [10.099, 6.999, 16.665], [8.883, 9.422, 16.385], [6.31, 7.923, 17.729], [6.045, 3.54, 13.243], [1.855, 10.63, 15.351], [9.893, 0.776, 18.532], [2.892, 7.619, 18.14], [1.832, 0.668, 21.954], [9.669, 2.418, 23.055], [0.464, 4.173, 23.424], [10.918, 2.425, 21.47], [1.274, 6.841, 14.705], [8.524, 7.668, 23.479], [1.833, 7.668, 21.952], [9.669, 9.418, 23.054], [3.273, 7.666, 23.478], [10.917, 9.427, 21.468], [10.917, 5.927, 21.468], [6.103, 5.996, 19.29], [1.416, 9.008, 17.539], [2.594, 4.484, 15.742], [0.66, 5.341, 15.979], [2.946, 5.917, 21.665], [8.449, 7.741, 17.449], [7.083, 7.668, 21.954], [1.632, 7.746, 19.79], [7.082, 0.667, 21.953], [7.592, 6.519, 16.002], [8.196, 5.917, 21.668], [0.464, 7.673, 23.424], [4.087, 9.317, 18.508], [4.418, 2.417, 23.056], [5.668, 2.424, 21.471], [5.713, 4.172, 23.426], [5.714, 0.67, 23.426], [5.667, 5.927, 21.47], [3.635, 1.964, 14.904], [10.553, 5.953, 19.194], [7.075, 9.982, 13.776], [3.413, 4.293, 17.818], [4.265, 0.364, 16.57], [1.732, 5.927, 17.7], [7.708, 4.077, 15.093], [8.181, 5.948, 18.564], [7.064, 1.342, 12.348], [9.027, 2.45, 13.762], [0.465, 8.896, 15.484], [4.587, 2.054, 13.005], [8.602, 7.571, 11.722], [3.205, 5.952, 14.247], [7.592, 5.661, 13.102], [10.006, 1.482, 15.683], [9.927, 4.38, 17.389], [1.832, 2.4, 17.435], [6.863, 0.628, 19.919], [0.397, 3.696, 14.648]]}, "notes_on_the_results": {"known_limit": "Where our DFT code holds a lanthanide's 4f shell in the core, it uses pslibrary's PAW files with an added f projector. That projector was set by agreement with VASP, so a repeat in VASP isn't wholly independent. "}, "run_times": ["melt and quench of 2 cells with the learned potential PET-MAD, 64 runs (164 atoms): 2,642 to 5,636 s each on 4 vCPUs (AMD EPYC, Intel Xeon).", "r²SCAN relaxation in our DFT code, 128 runs (164 atoms): 145 to 1,518 s each on 16 vCPUs (AMD EPYC, Intel Xeon).", "HSE06 single point in our DFT code, 4 runs (164 atoms): 459 to 726 s each on 16 vCPUs (AMD EPYC)."]}